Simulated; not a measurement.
{"formula": "Fe4Ru8Ga3Ge", "space_group": "R-3m", "property": "altermagnetism and spin splitting", "method": {"name": "r²SCAN", "program": "dft", "known_error": "Its classing of a given order agreed with a second analysis for all 137 antiferromagnets in our tests, so it is as sure as the calculated order and structure."}, "notes": ["In the calculated order, spins are opposed in all of the Fe1–Fe2 pairs at 4.19 Å and in none of the Fe1–Fe1 pairs at 4.20 Å. An element's sites are numbered as they come in the structure. The real crystal's pattern can be another.", "The remaining notes are on the crystal's structure and ground state.", "r²SCAN can give a metal moments that are too large, or that the real one lacks, and can choose the wrong order."], "values": {"is_altermagnet": false, "largest_spin_moment_within_a_sphere_μB": 3.14}, "structure": {"cell": {"a": 4.204, "c": 41.357}, "sites": [["Fe", "6c", 0, 0, 0.1241], ["Fe", "6c", 0, 0, 0.3749], ["Ru", "6c", 0, 0, 0.0626], ["Ru", "6c", 0, 0, 0.1868], ["Ru", "6c", 0, 0, 0.3125], ["Ru", "6c", 0, 0, 0.4381], ["Ga", "3a", 0, 0, 0], ["Ga", "6c", 0, 0, 0.2499], ["Ge", "3b", 0, 0, 0.5]], "relaxed_in": "r²SCAN", "starting_structure": "a calculated one, made by putting other elements into a structure from the Materials Project or the Crystallography Open Database and relaxing it with the learned potential PET-OMat"}, "ground_state": {"method": "r²SCAN", "program": "dft", "energy_above_hull_meV_per_atom": 0, "magnetic_order": "antiferromagnetic"}, "notes_on_the_results": {"notes": ["It isn't an altermagnet, since an inversion takes one spin's atoms to the other's, which makes the two spins' bands the same at every k-point. None of the orders that were searched is one."]}}